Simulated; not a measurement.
{"fragment": "CHNH2", "formula": "CH3N", "face": "Ru(10-15)", "about": "Part of a network of reactions for the thermal atomic layer deposition of Ru on itself. The slab was cut from the crystal at rev-vdW-DF2's lattice (a = 2.711, c = 4.276 Å), and is 7.2 Å thick, with its lowest 50% of atoms held. It has narrow (0001) terraces, between steps of both close-packed sorts. In rev-vdW-DF2's tests of this slab with Cl, CO and an adatom, a finer k-mesh than the energies' moved an energy of adsorption by up to 0.01 eV (0.6%), a wider cell (where the site was the same) by 0.01 eV (0.6%), and more held layers by 0.13 eV (7.0%), where the percentages are of those energies' mean size.", "method": "Plane-wave PAW DFT. rev-vdW-DF2 made the structures and vibrations, from starts that learned potentials proposed, and r²SCAN+rVV10, optB88-vdW and RPBE are single points on those structures. optB88-vdW is close kin to rev-vdW-DF2, so their agreement shows little, and RPBE has no dispersion, so it binds large fragments too weakly. A star marks what is adsorbed. Each fragment is alone in its cell on a clean face, where a film that grows is crowded and rough. Energies are electronic, with no zero-point energy unless they say so. The slab is Ru80, with its lowest 40 atoms held, in a cell of 1.35 nm² by 22.5 Å, with a dipole correction. Its k-mesh is 2×2 shifted for structures and 3×3 for energies, which are extrapolated from a Gaussian smearing of 0.2 eV. Each energy had a search for lower electronic states. rev-vdW-DF2's also tested for a magnet, and the other methods have spin only where it found one. Free molecules and solids were relaxed in rev-vdW-DF2 too, in cells and meshes of their own, and each method has one cutoff for them and the slab. Atoms count as bonded within 1.22 times the sum of their covalent radii plus 0.1 Å, and hollows of different stacking aren't told apart. Wavenumbers are with the slab held still, so by the reduced mass the stretch of a bond to one of its atoms is too low, by up to about half where that atom is much the lighter.", "search": "The learned potential PET-MAD relaxed 40 starts, which were made by docking it at random sites. It then tried 16 changes to the lowest. Another learned potential relaxed 96 more starts. DFT relaxed 5 of the proposed structures.", "known_errors": ["Against 9 binding energies of H, O and small molecules on Ru, Rh and Ir, derived from measurements, the mean absolute error was 0.33 eV (29% of the mean size) in rev-vdW-DF2, 0.49 (43%) in r²SCAN+rVV10, 0.33 (29%) in optB88-vdW and 0.29 (25%) in RPBE. In rev-vdW-DF2, all of them were too strong. RPBE's error is mostly that of NH₃ and two alkanes, which it binds too weakly or not at all. In rev-vdW-DF2, 7 differences between them of over 0.2 eV (0.61 on average) were 25% off, and 100% had the right sign. So rev-vdW-DF2 missed our pass mark (0.2 eV and 25%, with differences under 50% off and 85% right in sign). Trends between faces are barely tested. No measured case had a halogen, a precursor or a large ligand, or was on Mo or a compound.", "A random 75 early fragments were searched again, about three times as hard and from another seed. In rev-vdW-DF2 that found a state over 0.1 eV lower (3% of a mean formation energy) in 6 of them, by at most 0.8 eV. The larger ones among them had had about 50 to 65 starts on PET-MAD, where later ones have 112."], "formation_energy_eV": {"reaction": "CH4(g) + NH3(g) → CHNH2* + 2 H2(g)", "rev-vdW-DF2": 0.32, "r²SCAN+rVV10": 0.37, "optB88-vdW": 0.37, "RPBE": 1.15, "range": "0.83 eV, 150% of their mean size (0.05 eV without RPBE)", "signs": "agree"}, "in_rev-vdW-DF2": {"bonded": "C to 2 Ru; N to 1 Ru", "bonds_to_the_slab_Å": {"C1–Ru(s)": [2.03, 2.08], "N3–Ru(s)": [2.2]}, "own_bonds_Å": {"C1–H2": 1.1, "C1–N3": 1.42, "N3–H4": 1.03, "N3–H5": 1.02}, "bader_charge_e": -0.2, "bader_charges_e": {"C1": 0.01, "H2": 0.06, "N3": -1.06, "H4": 0.4, "H5": 0.39}, "work_function_eV": {"clean": 4.87, "with_it": 4.39}, "d_band_centre_of_the_bonded_atoms_when_clean_eV": -1.36, "largest_move_of_a_slab_atom_Å": 0.12, "wavenumbers_cm-1": "103 205 287 377 490 616 692 732 986 1090 1243 1548 2996 3284 3440", "poses_and_their_eV_above_it_on_the_structures_mesh": [["C to 2 Ru; N to 1 Ru", 0.0], ["C to 2 Ru; N to 1 Ru", 0.03], ["C to 2 Ru; N to 1 Ru", 0.05]], "structure_Å": "C1 0.00 0.00 1.55; H2 0.75 0.07 2.35; N3 -1.03 -0.94 1.80; H4 -1.97 -0.74 1.45; H5 -1.01 -1.49 2.66; Ru(s) -0.09 1.38 0.06; Ru(s) 0.26 -1.45 0.08"}, "run_times": ["a search for a fragment's poses with the learned potential PET-MAD (85 atoms): 256 s on 16 vCPUs (Intel Xeon).", "relaxations with a learned potential, and not DFT (85 atoms): 11 s on one shared H100.", "rev-vdW-DF2 relaxation of a slab, 6 runs (80 to 85 atoms): 45 to 257 s each on 16 vCPUs (AMD EPYC, Intel Xeon).", "rev-vdW-DF2 single point on a slab, with a search for lower electronic states, 3 runs (80 to 85 atoms): 29 to 407 s each on 16 vCPUs (AMD EPYC).", "r²SCAN+rVV10 single point on a slab, with a search for lower electronic states, 2 runs (80 to 85 atoms): 156 to 234 s each on 16 vCPUs (AMD EPYC).", "optB88-vdW single point on a slab, with a search for lower electronic states, 2 runs (80 to 85 atoms): 54 to 57 s each on 16 vCPUs (AMD EPYC).", "RPBE single point on a slab, with a search for lower electronic states, 2 runs (80 to 85 atoms): 37 to 56 s each on 16 vCPUs (AMD EPYC).", "rev-vdW-DF2 force constants of an adsorbate by finite differences in the DFT code (85 atoms): 2,249 s on 16 vCPUs (Intel Xeon)."]}